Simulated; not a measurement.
{"formula": "OsTe2", "space_group": "Pnnm", "property": "point defect", "of": {"defect": "Os vacancy"}, "method": {"name": "HSE06 supercell at one k-point, with the atoms held where r²SCAN left them after a search in PBEsol, and corrected for its size", "program": "VASP 6.6.1, with our DFT code for the band gap and the permittivities, and pydefect 0.10.1 for the correction"}, "notes": ["Charges from +4 to −2 were calculated, in a supercell of 48 atoms whose images lie 10.6 Å apart. There, at one mean-value k-point, away from Γ, VASP relaxed 22 defect structures with PBEsol, and then, with r²SCAN, the best at each charge that the defect held. A relaxation stops, often at its first step in the second functional, once it is predicted to gain under 4 meV more in the first or 8 meV in the second, and that gain is counted. One that runs out of steps may have up to 50 meV left. The size correction (after Kumagai and Oba) uses a static permittivity of 18 to 27 by axis."], "caution": "Some of these results are doubtful; see the notes after them.", "values": {"host_band_gap_eV": 1.12, "stable_charges": [0, -1, -2], "further_charges_may_be_stable": true, "transition_levels": [{"charges": "0/-1", "above_valence_band_eV": 0.31, "below_conduction_band_eV": 0.81}, {"charges": "-1/-2", "above_valence_band_eV": 0.54, "below_conduction_band_eV": 0.59}]}, "structure": {"cell": {"a": 5.32, "b": 6.436, "c": 4.072}, "sites": [["Os", "2a", 0, 0, 0], ["Te", "4g", 0.2224, 0.367, 0]], "relaxed_in": "r²SCAN", "starting_structure": "a calculated one from the Materials Cloud three-dimensional crystals database, as copied in the data set Massive Atomic Diversity"}, "ground_state": {"method": "r²SCAN", "program": "our DFT code", "energy_above_hull_meV_per_atom": 0, "magnetic_order": "none"}, "notes_on_the_results": {"notes": ["VASP then ran HSE06 on six of the defect's structures and on the perfect cell, with the atoms held. Those are the states that were stable in r²SCAN or might become so, and the hybrid hasn't tested any other charge. The valence-band top is the perfect cell's highest level, moved by r²SCAN's step from its k-point to the true top, and the gap of 1.1 eV is HSE06's by our DFT code. These values leave out spin–orbit coupling, which narrows the ground state's gap by 0.03 eV.", "A carrier is widely spread in the hybrid. In so small a cell its exchange with itself and the size correction then make its level too deep, so that isn't settled.", "A charge of +1 isn't counted, since its last carriers are probably the band's own, which only so small a cell holds near the defect.", "As the Fermi level rises through the gap, the defect's charge seems to go from +1 to 0, then −1, then −2. (+1/0) isn't settled, and came out 0.17 eV above the valence-band top and 0.96 eV below the conduction-band bottom. (0/−1) lies 0.31 eV above the valence-band top and 0.81 eV below the conduction-band bottom. (−1/−2) lies 0.54 eV above the valence-band top and 0.59 eV below the conduction-band bottom.", "Counting from the valence-band top, the study from r²SCAN's energies, in the same gap, has (0/−1) at 0.49 eV; (−1/−2) at 0.69 eV.", "At a charge of 0, its 6 nearest Te (at first 2.65 Å away) move by under 0.05 Å on average. At a charge of −1, with one unpaired electron, its 6 nearest Te (at first 2.65 Å away) move by under 0.05 Å on average. At a charge of +1, with one unpaired electron, its 6 nearest Te (at first 2.65 Å away) move about 0.05 Å outwards. At a charge of −2, its 6 nearest Te (at first 2.65 Å away) move by under 0.05 Å on average.", "At a charge of +1 a carrier has a wide orbital, which in so small a cell gains up to 0.12 eV too much by exchange with itself, so it may be bound that much less.", "The study in r²SCAN has these doubts, which the hybrid hasn't tested. Two or more of the vacancy's holes can bond the anions around it in many ways, and the search began from few of those. In our tests on cations' vacancies a wider one lowered some states by over 1 eV, and changed the stable charges of 25 of 38, mostly by adding a positive one low in the gap. So at the charges that hold that many holes the energy may be too high, and a stable charge or a level may be missing or wrong.", "The charge −1 is stable by only 0.12 eV, which is within this method's error, so it may not be stable at all.", "The remaining notes are on the crystal's structure and ground state.", "Without spin–orbit coupling, a narrow gap in r²SCAN of a compound of Sb, Te, Hg or Tl can be too wide as well as too narrow."], "on_the_method": {"known_error": "This sort of defect wasn't checked systematically, but donors' levels deeper than 0.1 eV were 0.3 eV from measured ones on average, and anion vacancies' 0.5 eV."}}, "run_times": {"this_property": ["Our DFT code, r²SCAN single point (6 atoms, 72 k-points): 5 s on 4 vCPUs (AMD EPYC).", "Our DFT code, HSE06 single point with band energies (6 atoms, 128 k-points, bands at 6 k-points): 76 s on 16 vCPUs (Intel Xeon).", "Our DFT code, HSE06 single point (6 atoms, 128 k-points): 75 s on 16 vCPUs (Intel Xeon).", "Our DFT code, r²SCAN single point with band energies (6 atoms, 180 k-points, bands at 4 k-points): 7 s on 4 vCPUs (AMD EPYC).", "Our DFT code, r²SCAN DFPT Γ-point phonons, permittivity and Born charges with their ground state (6 atoms, 160 k-points, further k-points of its own for the field's response): 35 s on 16 vCPUs (AMD EPYC).", "pydefect, finite-size charge corrections, 30 runs: 2 to 4 s each on 4 vCPUs, summing to 80 s.", "Its runs, timed or not, include those on the perfect crystal, and the semilocal search for the defect's structures."]}}